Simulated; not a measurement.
{"step": "CHOH* → CH* + OH*", "face": "Mo₅Si₃(110)", "about": "Part of a network of reactions for the thermal atomic layer deposition of Mo5Si3 on itself. The slab was cut from the crystal at rev-vdW-DF2's lattice (a = 9.661, c = 4.905 Å), and is 6.8 Å thick, with its lowest 39% of atoms held and Si outermost. In rev-vdW-DF2 it had the lowest surface energy of 18 endings of 3 low-index faces that aren't polar, each in its smallest cell, at chemical potentials midway between those of the film's equilibria with its two neighbouring solids. In rev-vdW-DF2's tests of this slab with Cl, CO and an adatom, a finer k-mesh than the energies' moved an energy of adsorption by up to 0.01 eV (0.7%), a wider cell (where the site was the same) by 0.010 eV (0.5%), and more held layers by 0.11 eV (5.8%), where the percentages are of those energies' mean size.", "method": "Plane-wave PAW DFT in our DFT code. rev-vdW-DF2 made the structures and vibrations, from starts that learned potentials proposed, and r²SCAN+rVV10, optB88-vdW and RPBE are single points on those structures. optB88-vdW is close kin to rev-vdW-DF2, so their agreement shows little, and RPBE has no dispersion, so it binds large fragments too weakly. A star marks what is adsorbed. Each fragment is alone in its cell on a clean face, where a film that grows is crowded and rough. Energies are electronic, with no zero-point energy unless they say so. The slab is Mo30Si24, with its lowest 21 atoms held, in a cell of 1.01 nm² by 22.5 Å, with a dipole correction. Its k-mesh is 2×2 shifted for structures and 3×3 for energies, which are extrapolated from a Gaussian smearing of 0.2 eV. Each energy had a search for lower electronic states. rev-vdW-DF2's also tested for a magnet, and the other methods have spin only where it found one. Wavenumbers are with the slab held still, so by the reduced mass the stretch of a bond to one of its atoms is too low, by up to about half where that atom is much the lighter. Reactants and products are each at their lowest found, and apart, from runs that aren't among those timed here. Atoms count as bonded within 1.22 times the sum of their covalent radii plus 0.1 Å, and hollows of different stacking aren't told apart.", "search": "The learned potential PET-MAD began 18 scans and 40 guesses with the bonds half made, and refined the lowest, which it also tried at 24 other places. Another learned potential climbed from 32 copies of the lowest tops. DFT tried 2 of the lowest paths, and a lower one may exist. Moves between sites and conformers are taken to be faster than the step. One calculator jumped between all these structures, which is the likely cause of any warning on its trajectory's energy.", "known_errors": ["Against 15 barriers of small molecules on Ru, Rh, Ir and NiAl, derived from measurements (three are those of functionals that match molecular beams, one of them RPBE), the mean absolute error was 0.41 eV (46% of the mean size) in rev-vdW-DF2, 0.50 (55%) in r²SCAN+rVV10, 0.35 (39%) in optB88-vdW and 0.16 (18%) in RPBE. On average rev-vdW-DF2 put the 7 from the gas 0.56 eV (77%) too low, the 5 splittings on the surface 0.29 eV (31%) too low and the 3 recombinations 0.28 eV (22%) too high. In rev-vdW-DF2, 29 differences between them of over 0.2 eV (0.87 on average) were 58% off, and 86% had the right sign. So rev-vdW-DF2 missed our pass mark (0.2 eV and 25%, with differences under 50% off and 85% right in sign). RPBE met it. Trends between faces are barely tested. No measured case had a halogen, a precursor or a large ligand, or was on Mo or a silicide.", "A random 162 steps were searched again on PET-MAD alone, about three times as hard and from another seed. In rev-vdW-DF2 its top was over 0.1 eV lower (about 14% of a typical barrier) in 24, and that much higher in 11. Only 10 of the lower ones were converged saddles that lead to the products, and those were at most 0.5 eV lower.", "As a test of the program alone, VASP made r²SCAN+rVV10 single points on the same structures for 1099 steps of smaller fragments without spin. Its barriers differed from our DFT code's by a mean 0.004 eV (0.6% of their mean size), and by at most 0.03."], "outcome": "The top is a saddle that was converged on DFT's forces, with a negative curvature along its mode. DFT relaxations from its two sides gave the structures before and after it. Those could stop at 0.05 eV/Å, so either may be a shelf and no true minimum.", "top_above_the_reactants_eV": {"rev-vdW-DF2": 0.05, "r²SCAN+rVV10": 0.04, "optB88-vdW": 0.02, "RPBE": 0.05, "range": "0.03 eV, of values near zero (0.03 eV without RPBE)"}, "reaction_energy_eV": {"rev-vdW-DF2": -1.46, "r²SCAN+rVV10": -1.6, "optB88-vdW": -1.51, "RPBE": -1.49, "range": "0.14 eV, 9% of their mean size (0.14 eV without RPBE)", "signs": "agree"}, "rates": {"about": "By transition-state theory, at kT/h over the highest in free energy of the top and the two sides, with no tunnelling, diffusion or count of equivalent paths. Where two fragments meet, a constant is per site, and is to be multiplied by both coverages. The adsorbate's atoms vibrate harmonically on a rigid slab, with imaginary modes and those under 50 cm⁻¹ raised to that, which understates the entropy of what is loosely bound.", "°C": [200, 300, 400], "forward": {"rev-vdW-DF2_zero_point_change_to_the_top_eV": -0.04, "rev-vdW-DF2_prefactor_over_the_top_at_300_°C_per_s": "8.1e+12", "log10_rate_constant_per_s": {"rev-vdW-DF2": [12.8, 12.8, 12.9], "r²SCAN+rVV10": [12.9, 12.9, 12.9], "optB88-vdW": [13.0, 13.0, 13.1], "RPBE": [12.8, 12.8, 12.9], "range": [0.2, 0.2, 0.2], "range_without_RPBE": [0.2, 0.2, 0.2]}}, "backward": {"rev-vdW-DF2_zero_point_change_to_the_top_eV": 0.0, "rev-vdW-DF2_prefactor_over_the_top_at_300_°C_per_s": "7.3e+12", "log10_rate_constant_per_s": {"rev-vdW-DF2": [-3.2, -0.4, 1.6], "r²SCAN+rVV10": [-4.6, -1.6, 0.6], "optB88-vdW": [-3.5, -0.6, 1.4], "RPBE": [-3.5, -0.6, 1.4], "range": [1.4, 1.2, 1.0], "range_without_RPBE": [1.4, 1.2, 1.0]}}}, "in_rev-vdW-DF2": {"apart": {"CHOH*": "C to 2 Mo; O to 1 Si", "CH*": "C to 2 Mo and 1 Si", "OH*": "O to 2 Mo"}, "along_the_path": {"before": {"eV_against_the_top_on_the_structures_mesh": -0.05, "parting_C1–O3_Å": 1.56, "bonded": "C to 2 Mo; O to 1 Si"}, "top": {"eV_against_the_top_on_the_structures_mesh": 0.0, "parting_C1–O3_Å": 1.8, "bonded": "C to 2 Mo; O to 1 Si"}, "after": {"eV_against_the_top_on_the_structures_mesh": -0.94, "parting_C1–O3_Å": 2.81, "bonded": "C to 2 Mo and 1 Si; O to 1 Mo and 1 Si"}}, "at_the_top": {"bonds_to_the_slab_Å": {"C1–Mo(s)": [2.08, 2.08], "O3–Si(s)": [1.81]}, "own_bonds_Å": {"C1–H2": 1.1, "O3–H4": 0.98}, "bader_charge_e": -1.06, "bader_charges_e": {"C1": -0.48, "H2": 0.07, "O3": -1.2, "H4": 0.55}, "work_function_eV": {"clean": 4.92, "with_it": 4.65}, "d_band_centre_of_the_bonded_atoms_when_clean_eV": -0.32, "largest_move_of_a_slab_atom_Å": 0.24, "wavenumbers_cm-1": "328i 190 221 426 441 572 631 663 929 1034 3025 3489", "structure_Å": "C1 0.00 0.00 0.62; H2 0.24 -0.17 1.68; O3 -1.29 1.23 0.89; H4 -2.04 0.77 1.34; Mo(s) 1.17 0.78 -0.91; Mo(s) -0.69 -1.23 -0.90; Si(s) -1.75 1.65 -0.81"}}, "run_times": ["a search for a fragment's poses with the learned potential PET-MAD (58 atoms): 138 s on 16 vCPUs (Intel Xeon).", "a search for a step's saddles with the learned potential PET-MAD (58 atoms): 833 s on 16 vCPUs (Intel Xeon).", "rev-vdW-DF2 search for a saddle and its ends in our DFT code, with the learned potential PET-MAD choosing the steps (58 atoms): 418 s on 16 vCPUs (AMD EPYC).", "rev-vdW-DF2 relaxation of a slab in our DFT code (54 atoms): 20 s on 16 vCPUs (AMD EPYC).", "rev-vdW-DF2 single point on a slab in our DFT code, with a search for lower electronic states, 3 runs (54 to 58 atoms): 14 to 239 s each on 16 vCPUs (AMD EPYC, Intel Xeon).", "r²SCAN+rVV10 single point on a slab in our DFT code, with a search for lower electronic states, 2 runs (54 to 58 atoms): 80 to 105 s each on 16 vCPUs (AMD EPYC, Intel Xeon).", "optB88-vdW single point on a slab in our DFT code, with a search for lower electronic states, 2 runs (54 to 58 atoms): 19 to 28 s each on 16 vCPUs (AMD EPYC).", "RPBE single point on a slab in our DFT code, with a search for lower electronic states, 2 runs (54 to 58 atoms): 16 to 80 s each on 16 vCPUs (AMD EPYC, Intel Xeon).", "searches for saddles and their ends with a learned potential, and not DFT (58 atoms): 20 s on one shared H100.", "rev-vdW-DF2 force constants of an adsorbate by finite differences in our DFT code (58 atoms): 640 s on 16 vCPUs (Intel Xeon)."]}